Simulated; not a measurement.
{"formula": "CaRuO3", "space_group": "I4/mcm", "property": "band gap", "method": {"name": "HSE06, without phonons or spin–orbit coupling", "program": "dft", "known_error": "In our tests HSE06 and r²SCAN disagreed on which magnets are half-metals, as on Co₂MnSi and Co₂FeSi, and we have no test of one spin's gap against measurement."}, "notes": ["HSE06 exaggerates a metal's splitting of the spins, and can make a half-metal of one that really has no such gap, or no moments.", "The calculation keeps the crystal's symmetry, so it could miss a gap that needs orbitals or charges to order, or atoms to pair.", "Spin–orbit coupling, which is left out, can open a gap in a partly filled 4d or 5d shell.", "The remaining notes are on the crystal's structure and ground state.", "Without a U, r²SCAN can turn an insulating oxide or halide with moments into a metal.", "r²SCAN can give a metal moments that are too large, or that the real one lacks, and can choose the wrong order."], "caution": "Some of these results are doubtful; see the notes after them.", "values": {"band_gap_eV": 0.0, "gap_of_one_spin_eV": 1.73}, "measured": ["Measured on CaRuO3 (Pnma): band gap 0 eV (a metal, no gap)."], "structure": {"cell": {"a": 5.377, "c": 7.907}, "sites": [["Ca", "4b", 0, 0.5, 0.25], ["Ru", "4c", 0, 0, 0], ["O", "4a", 0, 0, 0.25], ["O", "8h", 0.1815, 0.6815, 0]], "relaxed_in": "r²SCAN", "starting_structure": "a calculated one from the Alexandria database"}, "ground_state": {"method": "r²SCAN", "program": "dft", "energy_above_hull_meV_per_atom": 53, "band_gap_eV": 0.0, "magnetic_order": "ferromagnetic"}, "notes_on_the_results": {"notes": ["It is a half-metal in HSE06: the majority spin has a gap of 1.73 eV, with the Fermi level about 0.8 eV above the gap's lower edge.", "HSE06's state is the lower of two that were found with the d or f orbitals filled differently, by 10 meV per atom.", "In r²SCAN it is a half-metal too.", "The remaining notes are on the crystal's structure and ground state.", "The crystal lies 53 meV per atom above another structure of this formula, a measured one (COD 1533864) in space group Pnma.", "The Ru ions lie on a symmetry axis and, by a rough count from the net moment, may have their d level partly filled, and no run started from a Jahn–Teller distortion that alternates from ion to ion. So r²SCAN could have missed a gap that needs such a distortion, or an order of the orbitals or charges.", "The ground state leaves out spin–orbit coupling, which is strong on Ru, and can change or remove the moments, and with them the order and any gap."]}, "run_times": {"this_property": ["HSE06 single point with band energies, 2 runs (10 atoms, 5×5×5 k-mesh, bands at 8 k-points, spin-polarised): 25 to 36 s each on 16 vCPUs (AMD EPYC).", "PBEsol+U single point, 3 runs (10 atoms, 3×3×3 k-mesh, spin-polarised): 4 to 9 s each on 4 vCPUs (AMD EPYC), summing to 18 s.", "PBEsol+U search for the lowest filling of the orbitals (10 atoms, 3×3×3 k-mesh, spin-polarised, light settings): 42 s on 4 vCPUs (AMD EPYC).", "PBEsol+U single point (10 atoms, 3×3×3 k-mesh, spin-polarised): 6 s on 4 vCPUs (AMD EPYC).", "Together these used 21 vCPU-minutes."]}}